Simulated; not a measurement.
{"material": "amorphous Si₈₀Ge₁₂P₈ oxide", "nominal_atomic_percent": {"Ge": 3.95, "O": 67.11, "P": 2.63, "Si": 26.32}, "how_its_cells_were_made": "The learned potential PET-MAD-S 1.6 cooled 6 melts of about 99 atoms (starting temperature 4400 to 4500 K) at 97 to 99 K/ps, with its pressure corrected to DFT's, to 45% of their starting temperature, and then to 300 K in a few ps. VASP, in r²SCAN+rVV10 without spin, then relaxed each glass's atoms and volume at 0 K. Springs kept the hot anions from pairing. So fast a quench leaves more disorder than a real glass has, and the composition may really crystallise or unmix.", "cell": "Number 2 of 6. One cell's values scatter about the glass's.", "atoms_in_the_cell": {"Ge": 3, "O": 68, "P": 4, "Si": 26}, "structure": {"method": "A learned potential's quench, last relaxed in r²SCAN+rVV10 by our DFT code.", "cubic_cell_side_angstrom": 11.725, "positions_angstrom": {"Ge": [[7.84, 3.95, 4.36], [2.66, 1.86, 5.53], [0.21, 6.68, 0.79]], "O": [[11.59, 6.01, 7.87], [9.04, 6.82, 7.33], [4.58, 4.34, 2.54], [10.85, 1.24, 7.42], [11.17, 3.67, 5.48], [11.42, 5.11, 3.43], [5.5, 7.64, 4.41], [6.79, 5.56, 3.86], [0.69, 4.71, 10.08], [3.97, 1.08, 11.14], [3.12, 10.96, 8.24], [8.62, 5.04, 5.54], [4.85, 4.17, 7.81], [9.4, 3.69, 3.53], [0.79, 7.87, 11.4], [5.01, 11.27, 1.26], [0.86, 9.15, 6.49], [11.0, 10.02, 11.41], [8.86, 8.49, 11.1], [0.15, 3.33, 8.03], [3.13, 8.37, 5.3], [2.33, 5.33, 3.59], [3.35, 3.0, 4.42], [4.56, 5.38, 4.98], [2.79, 11.51, 2.75], [0.71, 7.2, 2.38], [3.33, 3.02, 9.55], [5.14, 10.09, 5.57], [10.34, 10.55, 6.63], [1.31, 9.63, 3.96], [2.26, 4.86, 7.94], [6.65, 4.37, 0.89], [10.31, 0.79, 4.85], [5.25, 0.12, 3.82], [3.55, 0.31, 5.57], [11.54, 2.6, 3.25], [2.89, 2.47, 7.09], [9.96, 6.5, 9.77], [10.19, 6.52, 0.63], [8.59, 10.74, 0.81], [6.9, 3.08, 3.14], [1.92, 2.8, 11.64], [9.33, 3.27, 7.67], [6.65, 0.66, 11.33], [8.4, 0.67, 6.68], [10.77, 8.52, 8.26], [9.09, 1.5, 0.13], [1.14, 1.21, 5.11], [5.94, 0.65, 6.21], [5.3, 2.14, 1.36], [6.22, 4.07, 10.11], [1.84, 10.12, 10.53], [1.25, 9.89, 1.35], [7.19, 2.87, 5.62], [0.21, 0.05, 2.91], [7.75, 6.17, 11.17], [6.53, 6.42, 6.23], [8.81, 11.09, 10.21], [1.05, 5.16, 0.8], [4.35, 9.49, 3.15], [10.4, 2.16, 9.66], [6.68, 2.3, 8.12], [8.7, 3.84, 10.88], [0.41, 10.76, 8.53], [1.68, 0.89, 9.84], [11.07, 3.28, 0.17], [7.36, 4.92, 8.03], [0.89, 7.11, 4.89]], "P": [[10.86, 3.79, 4.06], [4.99, 11.62, 5.34], [5.87, 6.21, 4.86], [10.52, 2.57, 8.15]], "Si": [[8.19, 0.22, 11.49], [4.47, 8.88, 4.63], [7.32, 4.61, 11.19], [0.73, 4.79, 8.47], [0.78, 3.93, 11.51], [5.23, 0.88, 0.36], [9.96, 0.36, 6.38], [11.48, 9.76, 7.5], [7.98, 5.73, 6.81], [6.28, 3.84, 8.51], [0.94, 6.16, 3.59], [2.71, 1.89, 10.53], [0.81, 9.5, 11.56], [1.37, 10.67, 2.72], [1.51, 8.58, 5.17], [4.32, 11.04, 2.67], [9.4, 9.98, 11.3], [3.67, 4.48, 3.85], [11.65, 1.16, 4.03], [5.87, 3.5, 1.99], [10.35, 6.97, 8.28], [9.81, 2.71, 11.08], [1.91, 11.09, 9.18], [9.19, 6.91, 11.12], [7.18, 1.71, 6.69], [3.34, 3.65, 8.09]]}}, "density": {"method": "The volume that VASP's r²SCAN+rVV10 gave after the learned potential's quench.", "known_error": "It was 4% from the measured density (root mean square) in 45 oxide glasses and dense films.", "caution": "Some of these results are doubtful; see the notes after them.", "g_per_cm3": 2.22, "notes_on_the_results": {"caution": ["In this cell, 11% of the volume lies over 2.2 Å from any atom, where another cell of this glass has 5%. Such holes can put the density, the conductivity and the dielectric constants far under a dense film's."]}}, "thermal_conductivity": {"method": "Calculated by the harmonic theory of Allen and Feldman, in r²SCAN+rVV10 without spin, by our plane-wave PAW DFT code. That relaxed the cell's atoms again at its volume, to 0.003 eV/Å, and found its force constants by perturbation theory, at 500 eV and Γ. They were interpolated to 4×4×4 wavevectors, with the long-ranged forces of the Born charges. A mode's diffusivity sums its couplings to the others by the heat flux, and we gave that sum's delta function a Gaussian's standard deviation of 1.5 meV, which is four spacings of the lower half of the modes. The modes have Bose–Einstein statistics, and the structure is frozen at every temperature. Anharmonicity, the long free paths of sound waves, any electrons' heat and a film's interfaces are left out.", "known_error": "It usually reads low, and it failed its check on films. For about 55 bulk oxide glasses at room temperature, it gave a median 0.8 of the measured value, and 0.65 to 1.1 for eight in ten. About a quarter of those were measured as diffusivities, which we multiplied by our own heat capacities. For 19 oxide and nitride films the median was 0.8 too, but that range was 0.5 to 1.6, and it predicted the changes between one laboratory's films no better than assuming none. In–Zn and In–Ga–Zn oxides read 0.45 to 0.75, and no oxide of Hf or Zr could be checked. Other temperatures are nearly unchecked, and the cold values can be much lower still, as Si₃N₄'s was at 100 K.", "at_300_k_w_per_m_k": 0.793, "along_x_y_and_z_at_300_k_w_per_m_k": [0.883, 0.81, 0.685], "by_temperature_w_per_m_k": {"100 K": 0.415, "150 K": 0.565, "200 K": 0.666, "250 K": 0.739, "300 K": 0.793, "400 K": 0.868, "500 K": 0.916, "600 K": 0.947}}, "dielectric_response": {"method": "Perturbation theory in r²SCAN+rVV10 by our DFT code, on a shifted 2×2×2 mesh, with the ions' part from the harmonic modes at Γ. One soft mode can dominate that part in a cell.", "known_error": "These weren't themselves checked against measurements. In 356 oxide cells both constants were a median 2% above those of a method in VASP, whose static constant erred by about 25% against measured oxides. That one was 1.6 to 1.8 times too high for five of nine films with much La or Zr, and only 0.4 to 0.6 of the four highest measured constants, those of Nb₂O₅, SrTa₂O₆, LaLuO₃ and a bismuth borate.", "electronic_dielectric_constant": 2.11, "static_dielectric_constant": 3.95, "mean_born_charges_e": {"Ge": 3.28, "O": -1.58, "P": 3.46, "Si": 3.23}}, "run_times": ["r²SCAN+rVV10 relaxation, perturbation theory with a field and Allen–Feldman sums in our DFT code (101 atoms): 724 s on 16 vCPUs (AMD EPYC)."]}